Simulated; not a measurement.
{"formula": "Y2O3", "space_group": "Ia-3", "property": "a dopant's or impurity's charge states, levels and formation energy", "of": {"defect": "interstitial Pd"}, "series": ["Guests between the atoms in Y2O3 (Ia-3)", "Pd between the atoms in different crystals"], "results": {"r²SCAN": {"method": {"name": "r²SCAN supercell at one k-point, searched from several starting structures in PBEsol, corrected for its size, and set against HSE06's band edges, with the energies of the states that are stable or nearly so from a larger supercell of 160 atoms", "program": "VASP 6.6.1 for the supercells and the alignment of the band edges, and our DFT code for the host's permittivities, gap in HSE06 and competing phases, with our own scripts for the search, the relaxations and the size correction", "known_error": "As it's run here, against 10 measured levels of interstitials (all in Si or Ge), this method was 0.08 eV off on average, or 7% of the gap (18% at worst), where guessing mid-gap is 27% off. Any that it didn't find in the gap (2) count as at its edge. That passed our mark. As it's run here, against 33 measured levels of 4d and 5d metals on a site (21 in Si or Ge), this method was 0.18 eV off on average, or 14% of the gap (35% at worst), and mostly too high, where guessing mid-gap is 26% off. Any that it didn't find in the gap (5) count as at its edge. That passed our mark. The tests of the method as it's run here weren't blind: the calculation, and our rules for which values count, were refined after results on those cases had been seen, though nothing was fitted to them. Formation energies were checked only for 8 interstitial 3d metals in Si, and were 0.43 eV (16%) from measured ones on average, and mostly too low.", "formation_energies": "They are VASP's, all lowered by 0.08 eV, which is our DFT code's difference from it on single points at a charge of +1, each with its own elements. That is because VASP's PAW files here are lighter."}, "values": {"host_band_gap_in_HSE06_eV": 5.65, "stable_charges": [4, 3, 2, 1, 0, -2], "further_charges_may_be_stable": true, "transition_levels": [{"charges": "+4/+3", "above_valence_band_eV": 0.8, "below_conduction_band_eV": 4.86}, {"charges": "+3/+2", "above_valence_band_eV": 1.18, "below_conduction_band_eV": 4.47}, {"charges": "+2/+1", "above_valence_band_eV": 2.15, "below_conduction_band_eV": 3.51}, {"charges": "+1/0", "above_valence_band_eV": 2.87, "below_conduction_band_eV": 2.78}, {"charges": "0/-2", "above_valence_band_eV": 4.77, "below_conduction_band_eV": 0.88}], "formation_energy_with_fermi_level_at_valence_band_top_eV": {"+4": -3.29, "+3": -2.5, "+2": -1.31, "+1": 0.83, "0": 3.71, "-1": 8.86, "-2": 13.25}, "formation_energy_with_fermi_level_in_mid_gap_eV": 3.66, "growth_for_these_energies": {"favours_the_defect": "most", "chemical_potentials_from_elements_at_0_K_eV": {"Pd": 0.0}, "in_equilibrium_with": ["elemental Pd"]}, "unpaired_electrons": {"+4": 0, "+3": 1, "+2": null, "+1": 1, "0": 0, "-2": 0}, "capture_of_a_carrier": {"charge_before": 0, "captures": "hole", "zero_phonon_line_eV": 2.87, "relaxation_energy_eV": 1.74, "mean_phonon_energy_meV": null, "huang_rhys_factor": null, "classical_barrier_to_nonradiative_capture_eV": null, "emission_peak_if_radiative_eV": 1.13, "emission_width_at_300_K_eV": null}}, "bader_charges": {"method": "Bader's partition of r²SCAN's density in our DFT code, on VASP's structures and spins, in units of e. They are usually much smaller than formal charges.", "by_the_cell's_charge": {"+4": {"guest": 1.22, "nearest_neighbours": [{"element": "O", "count": 6, "mean_charge": -1.23, "in_the_perfect_crystal": -1.47}]}, "+3": {"guest": 0.95, "nearest_neighbours": [{"element": "O", "count": 6, "mean_charge": -1.29, "in_the_perfect_crystal": -1.47}]}, "+2": {"guest": 0.7, "nearest_neighbours": [{"element": "O", "count": 6, "mean_charge": -1.36, "in_the_perfect_crystal": -1.47}]}, "+1": {"guest": 0.35, "nearest_neighbours": [{"element": "O", "count": 6, "mean_charge": -1.4, "in_the_perfect_crystal": -1.47}]}, "0": {"guest": -0.14, "nearest_neighbours": [{"element": "O", "count": 2, "mean_charge": -1.33, "in_the_perfect_crystal": -1.47}]}, "−2": {"guest": -1.03, "nearest_neighbours": [{"element": "Y", "count": 3, "mean_charge": 2.07, "in_the_perfect_crystal": 2.21}, {"element": "O", "count": 3, "mean_charge": -1.42, "in_the_perfect_crystal": -1.47}]}, "−3": {"guest": -1.06, "nearest_neighbours": [{"element": "Y", "count": 3, "mean_charge": 1.94, "in_the_perfect_crystal": 2.21}, {"element": "O", "count": 4, "mean_charge": -1.44, "in_the_perfect_crystal": -1.47}]}}}, "second_code": {"method": "Our DFT code repeated the stable states in r²SCAN as single points on VASP's structures and spins, with its own PAW files and its own energies of the elements. It then searched each for a lower electronic state, with the spin free and the atoms held. The structures, the band edges, any change in a larger supercell and any hydrogen-like estimate are taken from the first calculation, so those aren't checked.", "levels_above_valence_band": {"(+4/+3)": {"VASP_eV": 0.8, "dft_eV": 0.83, "difference_as_percent_of_the_gap": 0.6}, "(+3/+2)": {"VASP_eV": 1.18, "dft_eV": 1.18, "difference_as_percent_of_the_gap": -0.1}, "(+2/+1)": {"VASP_eV": 2.15, "dft_eV": 2.15, "difference_as_percent_of_the_gap": 0.1}, "(+1/0)": {"VASP_eV": 2.87, "dft_eV": 2.87, "difference_as_percent_of_the_gap": 0.0}, "(0/−2)": {"VASP_eV": 4.77, "dft_eV": 4.77, "difference_as_percent_of_the_gap": 0.0}}, "formation_energy_from_the_elements_in_mid_gap": {"VASP_eV": 3.74, "dft_eV": 3.66, "difference_as_percent": -2.2}, "search_by_charge": {"+4": "It found no state more than 0.05 eV lower.", "+3": "It found no state more than 0.05 eV lower.", "+2": "It found no state more than 0.05 eV lower.", "+1": "It found no state more than 0.05 eV lower.", "0": "It found no state more than 0.05 eV lower.", "−2": "It found no state more than 0.05 eV lower.", "−3": "It found no state more than 0.05 eV lower."}}, "g0w0": {"method": "Our DFT code ran G₀W₀ from r²SCAN, without spin–orbit coupling, on the host's own cell, with a k-mesh of 2×2×2, and on the defect's closed shells, with the supercell's 80 sites and one k-point. A closed shell's quasiparticle gives the level with the atoms held, and our own code corrects that for the cell's size, taking its charge as a point. VASP's energy of the relaxation that follows is added where an electron leaves, and subtracted where one arrives. A level that takes several electrons at once is the mean of its steps. These levels weren't converged in the cell's size or checked against measurements, and a d or f level can depend strongly on the functional from which G₀W₀ starts.", "host's_gap_eV": 6.19, "levels": {"(+4/+3)": {"r²SCAN's_level_as_percent_of_HSE06's_gap": 14, "G₀W₀'s_level_above_its_valence_band_eV": 0.85, "as_percent_of_its_gap": 14, "steps": [{"from_charge": 4, "to_charge": 3, "G₀W₀'s_level_with_the_atoms_held_eV": 2.31, "r²SCAN's_relaxation_energy_eV": 1.38, "change_in_a_larger_supercell_eV": -0.08}]}, "(+1/0)": {"r²SCAN's_level_as_percent_of_HSE06's_gap": 51, "G₀W₀'s_level_above_its_valence_band_eV": 3.05, "as_percent_of_its_gap": 49, "steps": [{"from_charge": 0, "to_charge": 1, "G₀W₀'s_level_with_the_atoms_held_eV": 1.32, "r²SCAN's_relaxation_energy_eV": 1.75, "change_in_a_larger_supercell_eV": -0.02}]}, "(0/−2)": {"r²SCAN's_level_as_percent_of_HSE06's_gap": 84, "G₀W₀'s_level_above_its_valence_band_eV": 5.14, "as_percent_of_its_gap": 83, "steps": [{"from_charge": 0, "to_charge": -1, "G₀W₀'s_level_with_the_atoms_held_eV": 6.54, "r²SCAN's_relaxation_energy_eV": 0.93}, {"from_charge": -2, "to_charge": -1, "G₀W₀'s_level_with_the_atoms_held_eV": 3.84, "r²SCAN's_relaxation_energy_eV": 0.87, "change_in_a_larger_supercell_eV": -0.04}]}}}}, "HSE06": {"method": {"name": "HSE06 supercell at one k-point, with the atoms relaxed from where r²SCAN left them after a search in PBEsol, and corrected for its size, with r²SCAN's changes of energy in a larger supercell of 160 atoms", "program": "Our DFT code, after the semilocal runs in VASP 6.6.1, with our own scripts for the search, the relaxations and the size correction", "known_error": "As it's run here, against 9 measured levels of interstitials (all in Si or Ge), this method was 0.13 eV off on average, or 12% of the gap (28% at worst), where guessing mid-gap is 26% off. Any that it didn't find in the gap (2) count as at its edge. That missed our pass mark, since it lacked over a fifth of the levels. It gave no value for 1 more. As it's run here, against 33 measured levels of 4d and 5d metals on a site (21 in Si or Ge), this method was 0.12 eV off on average, or 10% of the gap (32% at worst), and mostly too high, where guessing mid-gap is 26% off. Any that it didn't find in the gap (6) count as at its edge. That passed our mark. The tests of the method as it's run here weren't blind: the calculation, and our rules for which values count, were refined after results on those cases had been seen, though nothing was fitted to them."}, "values": {"host_band_gap_eV": 5.65, "stable_charges": [4, 3, 2, 1, 0, -2], "further_charges_may_be_stable": true, "transition_levels": [{"charges": "+4/+3", "above_valence_band_eV": 0.75, "below_conduction_band_eV": 4.9}, {"charges": "+3/+2", "above_valence_band_eV": 1.08, "below_conduction_band_eV": 4.58}, {"charges": "+2/+1", "above_valence_band_eV": 2.03, "below_conduction_band_eV": 3.62}, {"charges": "+1/0", "above_valence_band_eV": 2.89, "below_conduction_band_eV": 2.76}, {"charges": "0/-2", "above_valence_band_eV": 4.87, "below_conduction_band_eV": 0.78}], "capture_of_a_carrier": {"charge_before": 0, "captures": "hole", "zero_phonon_line_eV": 2.89, "relaxation_energy_eV": 1.84, "mean_phonon_energy_meV": null, "huang_rhys_factor": null, "classical_barrier_to_nonradiative_capture_eV": null, "emission_peak_if_radiative_eV": 1.06, "emission_width_at_300_K_eV": null}}}, "DD-RSH-CAM": {"method": {"name": "DD-RSH-CAM supercell at one k-point, with the atoms relaxed from where r²SCAN left them after a search in PBEsol, and corrected for its size, with r²SCAN's changes of energy in a larger supercell of 160 atoms", "program": "Our DFT code, after the semilocal runs in VASP 6.6.1, with our own scripts for the search, the relaxations and the size correction", "known_error": "As it's run here, against 9 measured levels of interstitials (all in Si or Ge), this method was 0.23 eV off on average, or 20% of the gap (54% at worst), and mostly too high, where guessing mid-gap is 26% off. Any that it didn't find in the gap (2) count as at its edge. That missed our pass mark, since it lacked over a fifth of the levels. It gave no value for 1 more. As it's run here, against 31 measured levels of 4d and 5d metals on a site (21 in Si or Ge), this method was 0.17 eV off on average, or 13% of the gap (32% at worst), and mostly too high, where guessing mid-gap is 25% off. Any that it didn't find in the gap (6) count as at its edge. That passed our mark. It gave no value for 2 more. The tests of the method as it's run here weren't blind: the calculation, and our rules for which values count, were refined after results on those cases had been seen, though nothing was fitted to them."}, "values": {"host_band_gap_eV": 7.08, "stable_charges": [4, 3, 2, 1, 0, -2], "further_charges_may_be_stable": true, "transition_levels": [{"charges": "+4/+3", "above_valence_band_eV": 1.71, "below_conduction_band_eV": 5.37}, {"charges": "+3/+2", "above_valence_band_eV": 1.76, "below_conduction_band_eV": 5.32}, {"charges": "+2/+1", "above_valence_band_eV": 3.06, "below_conduction_band_eV": 4.02}, {"charges": "+1/0", "above_valence_band_eV": 4.14, "below_conduction_band_eV": 2.94}, {"charges": "0/-2", "above_valence_band_eV": 5.98, "below_conduction_band_eV": 1.1}], "capture_of_a_carrier": {"charge_before": 2, "captures": "electron", "zero_phonon_line_eV": 4.02, "relaxation_energy_eV": 1.44, "mean_phonon_energy_meV": 62, "huang_rhys_factor": 23.3, "classical_barrier_to_nonradiative_capture_eV": 1.16, "emission_peak_if_radiative_eV": 2.58, "emission_width_at_300_K_eV": 0.77}}}}, "agreement": "The functionals r²SCAN, HSE06 and DD-RSH-CAM agree that this defect can turn positive (a donor level) or negative (an acceptor level), and that it is stable at a charge of +4, +3, +2, +1, 0 and −2. A level counts here however deep it is, and needn't dope the crystal. Further charges may be stable in each. Of the levels that can be compared, (+4/+3) differs most: r²SCAN, HSE06 and DD-RSH-CAM put it 14%, 13% and 24% of the way up their gaps, and differ by 11% of the gap. These results aren't independent: the hybrids start from r²SCAN's structures and spins, or from each other's, and try no other charge, and r²SCAN takes HSE06's band edges.", "formation_energy_from_the_elements_in_mid_gap": {"about": "The guest comes from its element at 0 K, and any atom that it replaces returns to its own, so no compound limits their chemical potentials. The Fermi level is in the middle of HSE06's gap, and each method has its own lowest charge there. The elements have r²SCAN's structures and magnetic orders in each method, but for weak moments and moves worth under 0.05 eV, and any change that r²SCAN found in a larger supercell is added in each. Unless it's noted otherwise, the r²SCAN and rev-vdW-DF2 values are VASP's, shifted by our DFT code's difference from it on single points in r²SCAN. The HSE06 value comes from the same code and supercells as its levels, with no dispersion forces. The rev-vdW-DF2 value comes from single points in VASP on r²SCAN's structures and spins, at each charge within 0.5 eV of the lowest in r²SCAN. HSE06's and rev-vdW-DF2's formation energies haven't been checked against measurements. The charge in mid-gap is +1 in r²SCAN, +1 in HSE06, 0 in rev-vdW-DF2. HSE06's value rests on elemental Pd, and a hybrid is poorly suited to a metal with partly filled d bands.", "r²SCAN": {"program": "VASP, shifted towards our DFT code", "charge": 1, "energy_eV": 3.66}, "HSE06": {"program": "our DFT code", "charge": 1, "energy_eV": 3.37, "by_charge_with_fermi_level_at_valence_band_top_eV": {"+4": -3.32, "+3": -2.57, "+2": -1.49, "+1": 0.54, "0": 3.44, "−2": 13.19}}, "rev-vdW-DF2": {"program": "VASP, shifted towards our DFT code", "charge": 0, "energy_eV": 3.56}, "agreement": {"on_the_sign": "they agree", "spread_eV": 0.29, "spread_as_percent_of_the_mean_size": 8}}, "explaining_quantities": {"about": "These are for the first supercell, and the charges that came out stable, except those whose energy is only an estimate. Each functional relaxes from the last one's structure, and stops once it's predicted to gain under 8 meV more (16 in r²SCAN, after its first step), so distances may be a few hundredths of an Å off its own minimum, or still the last one's. One k-point can split bonds that should be equal, by as much as 6% for a soft centre in a narrow gap, and so a splitting of that size doesn't show a real distortion. A guest's move off its site may be false too. Orbitals are Kohn–Sham ones at the supercell's one k-point, which misses the band edges, and count from that functional's own valence-band top with no correction for the cell's charge, so they aren't transition levels. The nearest atoms needn't all be bonded.", "host_band_edges_on_r²SCAN's_structure_with_the_mean_potentials_aligned": {"r²SCAN": {"valence_band_top_eV": 0.0, "conduction_band_bottom_eV": 4.67}, "HSE06": {"valence_band_top_eV": -0.74, "conduction_band_bottom_eV": 4.92}}, "host_static_permittivity_in_r²SCAN_principal_values": [12.8, 12.8, 12.8], "r²SCAN": {"moments_and_shares": "within VASP's atomic spheres", "by_charge": {"+4": {"nearest_atoms_Å": {"O": [2.06, 2.06, 2.06, 2.06, 2.06, 2.06]}, "largest_move_of_a_host_atom_Å": 0.33, "the_cell's_moment_μB": 0, "highest_filled_orbital": {"eV": -0.16, "percent_on_the_guest": 0}, "lowest_empty_orbital": {"eV": 1.58, "percent_on_the_guest": 48}}, "+3": {"nearest_atoms_Å": {"O": [2.08, 2.09, 2.09, 2.09, 2.33, 2.33]}, "largest_move_of_a_host_atom_Å": 0.29, "the_cell's_moment_μB": 1, "moment_on_the_guest_μB": 0.49, "highest_filled_orbital": {"eV": 0.44, "percent_on_the_guest": 42}, "lowest_empty_orbital": {"eV": 1.55, "percent_on_the_guest": 51}}, "+2": {"is_settled": false, "no_atom_moved_in_this_functional": true, "nearest_atoms_Å": {"O": [2.26, 2.26, 2.26, 2.26, 2.26, 2.26]}, "largest_move_of_a_host_atom_Å": 0.16, "the_cell's_moment_μB": 2, "moment_on_the_guest_μB": 1.1, "highest_filled_orbital": {"eV": 0.62, "percent_on_the_guest": 42}, "lowest_empty_orbital": {"eV": 2.1, "percent_on_the_guest": 59}}, "+1": {"no_atom_moved_in_this_functional": true, "nearest_atoms_Å": {"O": [2.27, 2.27, 2.27, 2.27, 2.52, 2.52], "Y": [2.79, 2.79, 2.79, 2.79, 2.81, 2.81]}, "largest_move_of_a_host_atom_Å": 0.17, "the_cell's_moment_μB": 1, "moment_on_the_guest_μB": 0.66, "highest_filled_orbital": {"eV": 1.56, "percent_on_the_guest": 62}, "lowest_empty_orbital": {"eV": 2.71, "percent_on_the_guest": 66}}, "0": {"nearest_atoms_Å": {"O": [1.99, 1.99, 2.68], "Y": [2.52]}, "largest_move_of_a_host_atom_Å": 0.35, "the_cell's_moment_μB": 0, "highest_filled_orbital": {"eV": 1.25, "percent_on_the_guest": 58}, "lowest_empty_orbital": {"eV": 4.91, "percent_on_the_guest": 15}}, "-2": {"nearest_atoms_Å": {"O": [2.42, 2.55, 2.67, 2.98], "Y": [2.47, 2.52, 2.82, 3.0]}, "largest_move_of_a_host_atom_Å": 2.33, "the_cell's_moment_μB": 0, "highest_filled_orbital": {"eV": 2.99, "percent_on_the_guest": 36}, "lowest_empty_orbital": {"eV": 5.0, "percent_on_the_guest": 7}}, "-3": {"is_settled": false, "nearest_atoms_Å": {"O": [2.46, 2.63, 2.66, 2.96], "Y": [2.5, 2.53, 2.83, 3.02]}, "largest_move_of_a_host_atom_Å": 2.35, "the_cell's_moment_μB": 1, "moment_on_the_guest_μB": 0.02, "highest_filled_orbital": {"eV": 3.69, "percent_on_the_guest": 12}, "lowest_empty_orbital": {"eV": 4.94, "percent_on_the_guest": 4}}}}, "HSE06": {"moments_and_shares": "Hirshfeld's and Voronoi's, in our DFT code", "by_charge": {"+4": {"nearest_atoms_Å": {"O": [2.03, 2.03, 2.03, 2.03, 2.03, 2.03]}, "largest_move_of_a_host_atom_Å": 0.35, "the_cell's_moment_μB": 0, "highest_filled_orbital": {"eV": -0.17, "percent_on_the_guest": 0}, "lowest_empty_orbital": {"eV": 3.07, "percent_on_the_guest": 42}}, "+3": {"nearest_atoms_Å": {"O": [2.06, 2.06, 2.06, 2.06, 2.31, 2.31]}, "largest_move_of_a_host_atom_Å": 0.32, "the_cell's_moment_μB": 1, "moment_on_the_guest_μB": 0.5, "highest_filled_orbital": {"eV": 0.47, "percent_on_the_guest": 32}, "lowest_empty_orbital": {"eV": 2.88, "percent_on_the_guest": 48}}, "+2": {"nearest_atoms_Å": {"O": [2.25, 2.25, 2.25, 2.25, 2.25, 2.25]}, "largest_move_of_a_host_atom_Å": 0.17, "the_cell's_moment_μB": 2, "moment_on_the_guest_μB": 1.15, "highest_filled_orbital": {"eV": 0.64, "percent_on_the_guest": 33}, "lowest_empty_orbital": {"eV": 3.53, "percent_on_the_guest": 56}}, "+1": {"nearest_atoms_Å": {"O": [2.27, 2.27, 2.27, 2.27, 2.51, 2.51], "Y": [2.79, 2.79, 2.79, 2.79, 2.82, 2.82]}, "largest_move_of_a_host_atom_Å": 0.16, "the_cell's_moment_μB": 1, "moment_on_the_guest_μB": 0.67, "highest_filled_orbital": {"eV": 1.48, "percent_on_the_guest": 52}, "lowest_empty_orbital": {"eV": 4.25, "percent_on_the_guest": 64}}, "0": {"nearest_atoms_Å": {"O": [1.99, 1.99, 2.68], "Y": [2.56]}, "largest_move_of_a_host_atom_Å": 0.34, "the_cell's_moment_μB": 0, "highest_filled_orbital": {"eV": 1.47, "percent_on_the_guest": 56}, "lowest_empty_orbital": {"eV": 5.94, "percent_on_the_guest": 15}}, "-2": {"nearest_atoms_Å": {"O": [2.41, 2.55, 2.67, 2.97], "Y": [2.47, 2.51, 2.83, 3.0]}, "largest_move_of_a_host_atom_Å": 2.34, "the_cell's_moment_μB": 0, "highest_filled_orbital": {"eV": 3.54, "percent_on_the_guest": 37}, "lowest_empty_orbital": {"eV": 6.0, "percent_on_the_guest": 6}}, "-3": {"is_settled": false, "nearest_atoms_Å": {"O": [2.46, 2.64, 2.65, 2.96], "Y": [2.49, 2.52, 2.85, 3.01]}, "largest_move_of_a_host_atom_Å": 2.35, "the_cell's_moment_μB": 1, "moment_on_the_guest_μB": 0.01, "highest_filled_orbital": {"eV": 4.27, "percent_on_the_guest": 8}, "lowest_empty_orbital": {"eV": 5.98, "percent_on_the_guest": 2}}}}, "DD-RSH-CAM": {"moments_and_shares": "Hirshfeld's and Voronoi's, in our DFT code", "by_charge": {"+4": {"nearest_atoms_Å": {"O": [2.01, 2.01, 2.01, 2.01, 2.01, 2.01]}, "largest_move_of_a_host_atom_Å": 0.38, "the_cell's_moment_μB": 0, "highest_filled_orbital": {"eV": -0.17, "percent_on_the_guest": 0}, "lowest_empty_orbital": {"eV": 5.04, "percent_on_the_guest": 43}}, "+3": {"nearest_atoms_Å": {"O": [2.04, 2.03, 2.04, 2.04, 2.3, 2.3]}, "largest_move_of_a_host_atom_Å": 0.34, "the_cell's_moment_μB": 1, "moment_on_the_guest_μB": 0.56, "highest_filled_orbital": {"eV": 0.26, "percent_on_the_guest": 26}, "lowest_empty_orbital": {"eV": 4.84, "percent_on_the_guest": 51}}, "+2": {"nearest_atoms_Å": {"O": [2.24, 2.24, 2.24, 2.24, 2.24, 2.24]}, "largest_move_of_a_host_atom_Å": 0.16, "the_cell's_moment_μB": 2, "moment_on_the_guest_μB": 1.26, "highest_filled_orbital": {"eV": 0.36, "percent_on_the_guest": 24}, "lowest_empty_orbital": {"eV": 5.7, "percent_on_the_guest": 60}}, "+1": {"nearest_atoms_Å": {"O": [2.27, 2.27, 2.27, 2.27, 2.5, 2.5], "Y": [2.79, 2.79, 2.79, 2.79, 2.81, 2.81]}, "largest_move_of_a_host_atom_Å": 0.15, "the_cell's_moment_μB": 1, "moment_on_the_guest_μB": 0.74, "highest_filled_orbital": {"eV": 1.4, "percent_on_the_guest": 47}, "lowest_empty_orbital": {"eV": 6.64, "percent_on_the_guest": 67}}, "0": {"nearest_atoms_Å": {"O": [1.99, 1.99, 2.69], "Y": [2.53]}, "largest_move_of_a_host_atom_Å": 0.34, "the_cell's_moment_μB": 0, "highest_filled_orbital": {"eV": 1.77, "percent_on_the_guest": 58}, "lowest_empty_orbital": {"eV": 7.46, "percent_on_the_guest": 15}}, "-2": {"nearest_atoms_Å": {"O": [2.41, 2.57, 2.65, 2.97], "Y": [2.47, 2.52, 2.83, 2.98]}, "largest_move_of_a_host_atom_Å": 2.36, "the_cell's_moment_μB": 0, "highest_filled_orbital": {"eV": 4.22, "percent_on_the_guest": 38}, "lowest_empty_orbital": {"eV": 7.52, "percent_on_the_guest": 2}}, "-3": {"is_settled": false, "nearest_atoms_Å": {"O": [2.45, 2.63, 2.66, 2.96], "Y": [2.48, 2.53, 2.86, 2.99]}, "largest_move_of_a_host_atom_Å": 2.38, "the_cell's_moment_μB": 1, "moment_on_the_guest_μB": 0.01, "highest_filled_orbital": {"eV": 4.92, "percent_on_the_guest": 8}, "lowest_empty_orbital": {"eV": 7.5, "percent_on_the_guest": 1}}}}}, "structure": {"host": {"relaxed_in": "r²SCAN", "relaxed_by": "our DFT code", "cell": {"a": 10.609}, "sites": [["Y", "8a", 0, 0, 0], ["Y", "24d", 0.2826, 0, 0.25], ["O", "48e", 0.0983, 0.1408, 0.6299]], "starting_structure": "a measured one from the Crystallography Open Database"}, "defect_in_r²SCAN": {"supercell_vectors_Å": [[0.0, 0.0, -10.609], [0.0, 10.609, 0.0], [10.609, 0.0, 0.0]], "the_16_nearest_atoms_from_the_guest_by_charge_Å": {"+4": [["O", 1.21, -1.38, -0.94], ["O", -1.38, -0.94, -1.21], ["O", 1.38, 0.94, 1.2], ["O", 0.94, 1.21, -1.38], ["O", -0.95, -1.2, 1.38], ["O", -1.21, 1.38, 0.94], ["Y", -0.3, -2.88, -0.02], ["Y", 0.31, 2.89, 0.02], ["Y", 0.02, -0.3, -2.89], ["Y", 2.89, 0.03, -0.3], ["Y", -2.89, -0.02, 0.3], ["Y", -0.02, 0.3, 2.89], ["O", -3.74, 1.15, -1.3], ["O", 3.74, -1.14, 1.3], ["O", -1.3, 3.74, -1.14], ["O", 1.3, -3.74, 1.14]], "+3": [["O", -0.97, -1.21, 1.39], ["O", -1.19, 1.41, 0.98], ["O", 1.19, -1.41, -0.98], ["O", 0.98, 1.21, -1.39], ["O", -1.56, -1.13, -1.31], ["O", 1.56, 1.13, 1.31], ["Y", 0.03, 0.34, 2.84], ["Y", -0.03, -0.34, -2.84], ["Y", 2.84, 0.04, -0.29], ["Y", -2.84, -0.04, 0.29], ["Y", -0.34, -2.86, -0.04], ["Y", 0.34, 2.86, 0.04], ["O", 1.29, -3.72, 1.14], ["O", -1.29, 3.72, -1.14], ["O", -1.16, 1.29, -3.73], ["O", 1.15, -1.29, 3.73]], "+2, not settled": [["O", -1.52, -1.1, -1.26], ["O", 1.52, 1.1, 1.26], ["O", -1.26, 1.52, 1.11], ["O", 1.26, -1.52, -1.1], ["O", 1.11, 1.26, -1.52], ["O", -1.11, -1.26, 1.52], ["Y", -0.01, 0.33, 2.81], ["Y", 0.01, -0.33, -2.81], ["Y", 2.81, 0.01, -0.33], ["Y", -2.81, -0.01, 0.33], ["Y", -0.33, -2.81, -0.01], ["Y", 0.33, 2.81, 0.01], ["O", -1.15, 1.29, -3.72], ["O", -1.28, 3.72, -1.16], ["O", 1.16, -1.29, 3.72], ["O", -3.72, 1.16, -1.28]], "+1": [["O", 1.22, -1.54, -1.12], ["O", -1.22, 1.54, 1.12], ["O", 1.12, 1.26, -1.52], ["O", -1.12, -1.26, 1.52], ["O", -1.73, -1.25, -1.35], ["O", 1.73, 1.25, 1.35], ["Y", 0.06, 0.37, 2.76], ["Y", -0.06, -0.37, -2.76], ["Y", 2.77, 0.04, -0.3], ["Y", -2.77, -0.04, 0.3], ["Y", -0.38, -2.78, -0.04], ["Y", 0.38, 2.78, 0.04], ["O", 1.27, -3.7, 1.15], ["O", -1.27, 3.7, -1.15], ["O", -1.17, 1.27, -3.71], ["O", 1.17, -1.27, 3.71]], "0": [["O", 0.6, -1.28, -1.4], ["O", 0.6, 1.29, 1.4], ["Y", 2.52, 0.0, -0.01], ["O", -1.79, -1.52, 1.29], ["O", -1.8, 1.53, -1.3], ["Y", -0.77, 0.05, 2.75], ["Y", -0.77, -0.04, -2.75], ["Y", -0.76, -2.75, -0.36], ["Y", -0.76, 2.75, 0.35], ["Y", -3.03, 0.0, -0.01], ["O", -2.27, 1.41, 1.62], ["O", -2.27, -1.4, -1.64], ["O", 3.15, -1.38, 1.63], ["O", 3.15, 1.38, -1.64], ["O", 0.76, -1.35, 3.67], ["O", 0.76, 1.36, -3.68]], "-2": [["O", -2.02, -0.59, -1.21], ["Y", 2.18, 1.15, 0.13], ["Y", -1.09, -2.27, 0.13], ["O", -1.97, -0.64, 1.5], ["O", 0.49, 2.09, -1.58], ["Y", -0.63, 0.84, 2.62], ["O", 0.84, 2.49, 1.41], ["Y", -1.14, 0.9, -2.63], ["Y", -0.8, 3.18, 0.01], ["O", 2.99, -0.51, -1.37], ["Y", -3.28, 0.69, 0.2], ["O", 0.75, -2.98, -1.36], ["O", -2.11, 2.1, 1.58], ["Y", 1.8, -1.75, 2.26], ["O", 3.2, -0.14, 1.57], ["O", -2.43, 2.33, -1.33]], "-3, not settled": [["O", -2.06, -0.59, -1.2], ["Y", 2.18, 1.22, 0.21], ["Y", -1.16, -2.24, 0.16], ["O", -2.04, -0.65, 1.52], ["O", 0.43, 2.1, -1.58], ["Y", -0.67, 0.83, 2.62], ["O", 0.71, 2.49, 1.43], ["Y", -1.21, 0.9, -2.61], ["O", 2.94, -0.51, -1.35], ["Y", -0.86, 3.18, 0.01], ["O", 0.68, -2.96, -1.37], ["Y", 1.73, -1.74, 2.28], ["O", -2.13, 2.11, 1.6], ["Y", -3.32, 0.7, 0.21], ["O", 3.14, -0.19, 1.59], ["O", -2.48, 2.33, -1.32]]}}}, "notes": {"on all the methods": ["Charges from +4 to −4 were calculated, in a supercell of 80 atoms whose images lie 10.6 Å apart. There, at one mean-value k-point, away from Γ, VASP relaxed 143 defect structures with PBEsol, and then, with r²SCAN, the best at each charge that the defect held. A relaxation stops, often at its first step in the second functional, once it is predicted to gain under 4 meV more in the first or 8 meV in the second (16 after its first step), and that gain is counted. One that runs out of steps may have up to 50 meV left. The size correction (after Kumagai and Oba) uses a static permittivity of 12.8. Of the structures in PBEsol, 96 began from random places, at charges of +4, +3, +2, +1, 0, −1, −2 and −3. Where PBEsol left other forms near the best there, the lowest few were relaxed in r²SCAN too. Last, seven in PBEsol began from the best structure of a nearby charge. That stage, with its finds carried to nearby charges, lowered the first supercell's own state by 0.09 eV at −1, 0.80 eV at −2, 0.96 eV at −3 and 1.35 eV at −4.", "No charge more positive than +4 was calculated, though it may reach one, so a level may be missing, and the formation energy too high.", "Only its likeliest places and some random ones were calculated, so a lower one may have been missed.", "A guest that takes a host atom's site, and leaves that atom between the others, can count as this defect too, but the search often misses such forms. The values aren't compared with those of the two as separate defects, which may cost less.", "Only the nearest neighbours are listed, so longer bonds may be left out.", "Every value leaves out spin–orbit coupling, which in r²SCAN hardly changes the host's gap.", "The host was relaxed with its symmetry kept. On a coarser k-mesh that both codes took, VASP's gap with the supercell's PAW files differs from our DFT code's in HSE06 by −0.007 eV (−0.1%), and in DD-RSH-CAM by −0.018 eV (−0.3%).", "DD-RSH-CAM's share of exact exchange comes from the electronic permittivity in r²SCAN, and wasn't made self-consistent. Fitted to the screening in the random-phase approximation on r²SCAN's bands, its inverse range is 1.37 Å⁻¹.", "The search can still miss a lower structure. In 91 settled defects of a random sample, twelve further random starting structures at each charge that they held lowered the least energy at some Fermi level by over 0.1 eV in 11, in r²SCAN's first supercell. The median of those falls was 0.4 eV (17% of the gap), and the largest 1.9 eV. Counting unstable charges too, 27 of 424 states fell by over 0.1 eV. This record's values include no such further random structures.", "At a charge of −1, the stage with random starts replaced the search's earlier state, for a gain of under 0.5 eV. That earlier state didn't go on to any larger supercell or hybrid, where it could be the lower. ", "To scale any error here, 0.1 eV is 1.8% of this crystal's gap in HSE06. The tests and other runs of ours that the methods' notes cite mostly used earlier builds of the programs."], "on r²SCAN": ["Aligned by the mean electrostatic potential, HSE06's valence-band top lies 0.74 eV below r²SCAN's, and its conduction-band bottom 0.24 eV above r²SCAN's, whose gap is 4.67 eV with the supercell's settings. Unless it is said below, a deep level stays put while those edges move, so its depth changes by that edge's shift.", "With r²SCAN, VASP also relaxed the states that are stable or nearly so in a larger supercell, of 160 atoms whose images lie 15.0 Å apart, and corrected them likewise. That changed their energies by +0.17 eV at +4, +0.10 eV at +3, +0.01 eV at +2, 0.00 eV at +1, −0.02 eV at 0, −0.03 eV at −1, −0.07 eV at −2 and −0.06 eV at −3. The results include those changes, while the structures and the relaxation that follows a capture are the first cell's. Any other charge takes the change of the nearest one that was repeated. Counting from the valence-band top, the first cell alone gave (+4/+3) at 0.87 eV; (+3/+2) at 1.27 eV; (+2/+1) at 2.16 eV; (+1/0) at 2.89 eV; (0/−2) at 4.80 eV; (−2/−3) at 5.56 eV. Not all of that is settled.", "The level (0/−2) takes more than one electron at once (negative U), and there the charge −1 lies 0.39 eV higher.", "At a charge of +2, with two unpaired electrons and 53% of the atoms' spin on one Pd, it has 6 O at 2.26 Å. At a charge of +1, with one unpaired electron and 59% of the atoms' spin on one Pd, it has 6 O at 2.27 to 2.52 Å. At a charge of +3, with one unpaired electron and 48% of the atoms' spin on one Pd, it has 6 O at 2.08 to 2.33 Å. At a charge of +4, it has 6 O at 2.06 Å. At a charge of 0, it has 2 O at 1.99 Å.", "At a charge of −4 it or the atoms near it can rearrange, but the best such structure that was found misses being stable by 0.44 eV where it comes nearest: it has 4 Y at 2.49 to 3.03 Å and 4 O at 2.49 to 2.96 Å, and one O atom has moved 2.4 Å away from it.", "At a charge of 0 the defect can capture a hole from the valence-band top, which frees 2.87 eV. The atoms then rearrange, by 33.7 amu^½ Å in mass-weighted distance, and give 1.74 eV to phonons, so the emission peaks at 1.13 eV. Of that relaxation, 0.33 eV is the correction for the cell's size, mostly for the ions' polarisation beyond it. The motion and its forces are only those within the cell. An atom moves by 1.5 Å or more, even to the nearest copy of the final structure. Any error in HSE06's gap passes into these energies. So this capture's relaxation probably includes a step from one well to another, which one pair of parabolas doesn't describe, and no phonon energy, Huang–Rhys factor, barrier or width is given. This isn't the light of a transition within Pd's own d or f shells, which wasn't calculated. The hole is taken from its band's edge, though by this method it first traps itself in this crystal, by 0.51 eV, which would lower the zero-phonon line by as much. In our tests of an earlier version of this method in GaN, emission peaks were 0.15 to 0.9 eV too low, or 4 to 26% of its gap.", "Where Pd has a partly filled d or f shell, its levels are less sure, since r²SCAN misplaces such a shell. The spin isn't settled, since in the first supercell, with no unpaired electrons the charge of +2 lies only about 0.08 eV higher than with two.", "At a charge of −3 the last electron lies on the host, is repelled by the defect, and is bound by less than the conduction-band bottom moves from r²SCAN to HSE06, so that charge isn't counted. Whether a charge more negative than −2 is stable isn't known, since that turns on an energy that this method can't give.", "These numbers aren't settled, and are only for information. With the Fermi level at the valence-band top, the formation energy came out at 18.82 eV at a charge of −3 and 24.91 eV at −4. Counted from the valence-band top, the runs put the level (−2/−3) at 5.57 eV.", "With the Fermi level less than 0.83 eV above the valence-band top its energy is below zero, so it would form until it had pushed the Fermi level back.", "The size correction reaches 2.8 eV in the first supercell, so the energy at a charge of +4 and +3 is less sure. Its structure at a charge of −2 isn't described here, and may differ by bonds that are broken or made. HSE06 often makes so wide a gap too narrow, by a few tenths of an eV or, in the widest, by over 2 eV, so levels may lie further from one edge or both than is given, and one just inside the true gap may be missed. The edges' error also passes into the formation energies of charged states, and of those with a shallow or localised carrier.", "The chemical potentials rest on energies at 0 K in r²SCAN, by our DFT code, of the elements, the host and any competing phases, each relaxed within its symmetry and searched for lower magnetic states in small cells. Those phases were picked from lists of known and predicted crystals by earlier calculations and learned potentials' estimates, so one may have been missed. Unmeasured cells that seem to be only the host with a little of the guest weren't counted."], "on HSE06": ["Our DFT code then relaxed the perfect cell and ten of the defect's structures in HSE06, on the same lattice. The perfect cell's atoms hardly moved. The valence-band top and the gap of 5.65 eV are HSE06's by our DFT code for the crystal's own cell, whose atoms were relaxed likewise, but on a k-mesh and with its symmetry kept. That hardly changed the gap.", "A charge of −3 isn't counted, since in r²SCAN the last carrier at −3 lies on the host, and is repelled by the defect.", "At each structure's end our DFT code searched for a lower electronic state, with the net spin free. The atoms were held in that search, so it can miss a state that is lower only once they have moved. For the states that count it found none more than 0.03 eV lower.", "With r²SCAN, VASP also relaxed the states that are stable or nearly so in a larger supercell, of 160 atoms whose images lie 15.0 Å apart, and corrected them likewise. That changed their energies by +0.17 eV at +4, +0.10 eV at +3, +0.01 eV at +2, 0.00 eV at +1, −0.02 eV at 0, −0.03 eV at −1, −0.07 eV at −2 and −0.06 eV at −3. HSE06 wasn't run in that cell, and its energies at those charges are given the same changes. Any other charge takes the change of the nearest one that was repeated.", "As the Fermi level rises through the gap, the defect's charge seems to go from +4 to +3, then +2, then +1, then 0, then −2, then −3. (+4/+3) lies 0.75 eV above the valence-band top and 4.90 eV below the conduction-band bottom. (+3/+2) lies 1.08 eV above the valence-band top and 4.58 eV below the conduction-band bottom. (+2/+1) lies 2.03 eV above the valence-band top and 3.62 eV below the conduction-band bottom. (+1/0) lies 2.89 eV above the valence-band top and 2.76 eV below the conduction-band bottom. (0/−2) lies 4.87 eV above the valence-band top and 0.78 eV below the conduction-band bottom. It takes more than one electron at once (negative U), and there the charge −1 lies 0.34 eV higher. (−2/−3) isn't settled, and came out 5.61 eV above the valence-band top and 0.04 eV below the conduction-band bottom.", "Counting from the valence-band top, the study from r²SCAN's energies, in the same gap, has (+4/+3) at 0.80 eV; (+3/+2) at 1.18 eV; (+2/+1) at 2.15 eV; (+1/0) at 2.87 eV; (0/−2) at 4.77 eV; (−2/−3) at 5.57 eV. Not all of that study's levels are settled.", "At a charge of +2, with two unpaired electrons and 56% of the atoms' spin on one Pd, it has 6 O at 2.25 Å. At a charge of +3, with one unpaired electron and 49% of the atoms' spin on one Pd, it has 6 O at 2.06 to 2.31 Å. At a charge of +1, with one unpaired electron and 63% of the atoms' spin on one Pd, it has 6 O at 2.27 to 2.51 Å. At a charge of +4, it has 6 O at 2.03 Å. At a charge of 0, it has 2 O at 1.99 Å.", "At a charge of −4 it can rearrange, but the best such structure that was found misses being stable by 0.40 eV where it comes nearest: it has 4 O at 2.48 to 2.96 Å and 4 Y at 2.50 to 3.02 Å, and one O atom has moved 2.4 Å away from it.", "The defect's own relaxation in HSE06 gained 0.05 eV at +4, 0.03 eV at +3, 0.01 eV at +2, 0.01 eV at +1, 0.01 eV at 0, 0.02 eV at −1, 0.02 eV at −2, 0.02 eV at −3 and 0.02 eV at −4.", "At a charge of 0 the defect can capture a hole from the valence-band top, which frees 2.89 eV. The atoms then rearrange, by 33.8 amu^½ Å in mass-weighted distance, and give 1.84 eV to phonons, so the emission peaks at 1.06 eV. Of that relaxation, 0.37 eV is the correction for the cell's size, mostly for the ions' polarisation beyond it. The motion and its forces are only those within the cell. An atom moves by 1.5 Å or more, even to the nearest copy of the final structure. Any error in HSE06's gap passes into these energies. So this capture's relaxation probably includes a step from one well to another, which one pair of parabolas doesn't describe, and no phonon energy, Huang–Rhys factor, barrier or width is given. This isn't the light of a transition within Pd's own d or f shells, which wasn't calculated. This hybrid's light, as it's calculated here, wasn't checked against measurement.", "Where Pd has a partly filled d or f shell, its levels are less sure, since its starting structures and spins come from semilocal functionals, and a hybrid too can misplace such a shell. That near the conduction-band bottom, and at so high a charge, (−2/−3) may not lie in the gap at all, given the error of the correction for the cell's size.", "HSE06 often makes so wide a gap too narrow, by a few tenths of an eV or, in the widest, by over 2 eV, so levels may lie further from one edge or both than is given, and one just inside the true gap may be missed."], "on DD-RSH-CAM": ["Our DFT code then relaxed the perfect cell and ten of the defect's structures in DD-RSH-CAM, on the same lattice. The perfect cell's atoms moved by up to 0.01 Å, which gained 0.03 eV, and the defect's structures were given the same moves beforehand. The valence-band top and the gap of 7.08 eV are DD-RSH-CAM's by our DFT code for the crystal's own cell, whose atoms were relaxed likewise, but on a k-mesh and with its symmetry kept. That hardly changed the gap. DD-RSH-CAM's share of exact exchange falls from 100% at short range to 27% at long range, which is the inverse of the crystal's electronic permittivity, and is half way between at 0.3 Å.", "A charge of −3 isn't counted, since in r²SCAN the last carrier at −3 lies on the host, and is repelled by the defect.", "At each structure's end our DFT code searched for a lower electronic state, with the net spin free. The atoms were held in that search, so it can miss a state that is lower only once they have moved. For the states that count it found none more than 0.03 eV lower.", "With r²SCAN, VASP also relaxed the states that are stable or nearly so in a larger supercell, of 160 atoms whose images lie 15.0 Å apart, and corrected them likewise. That changed their energies by +0.17 eV at +4, +0.10 eV at +3, +0.01 eV at +2, 0.00 eV at +1, −0.02 eV at 0, −0.03 eV at −1, −0.07 eV at −2 and −0.06 eV at −3. DD-RSH-CAM wasn't run in that cell, and its energies at those charges are given the same changes. Any other charge takes the change of the nearest one that was repeated.", "As the Fermi level rises through the gap, the defect's charge seems to go from +4 to +3, then +2, then +1, then 0, then −2, then −3. (+4/+3) lies 1.71 eV above the valence-band top and 5.37 eV below the conduction-band bottom. (+3/+2) lies 1.76 eV above the valence-band top and 5.32 eV below the conduction-band bottom. (+2/+1) lies 3.06 eV above the valence-band top and 4.02 eV below the conduction-band bottom. (+1/0) lies 4.14 eV above the valence-band top and 2.94 eV below the conduction-band bottom. (0/−2) lies 5.98 eV above the valence-band top and 1.10 eV below the conduction-band bottom. It takes more than one electron at once (negative U), and there the charge −1 lies 0.30 eV higher. (−2/−3) isn't settled, and came out 6.66 eV above the valence-band top and 0.42 eV below the conduction-band bottom.", "Counting from the valence-band top, the study from r²SCAN's energies, in HSE06's gap of 5.7 eV, has (+4/+3) at 0.80 eV; (+3/+2) at 1.18 eV; (+2/+1) at 2.15 eV; (+1/0) at 2.87 eV; (0/−2) at 4.77 eV; (−2/−3) at 5.57 eV. That puts (+4/+3) 4.86 eV, (+3/+2) 4.47 eV, (+2/+1) 3.51 eV, (+1/0) 2.78 eV, (0/−2) 0.88 eV and (−2/−3) 0.08 eV below HSE06's conduction-band bottom. Not all of that study's levels are settled.", "At a charge of +2, with two unpaired electrons and 59% of the atoms' spin on one Pd, it has 6 O at 2.24 Å. At a charge of +3, with one unpaired electron and 53% of the atoms' spin on one Pd, it has 6 O at 2.03 to 2.30 Å. At a charge of +1, with one unpaired electron and 66% of the atoms' spin on one Pd, it has 6 O at 2.27 to 2.50 Å. At a charge of +4, it has 6 O at 2.01 Å. At a charge of 0, it has 2 O at 1.99 Å.", "At a charge of −4 it can rearrange, but the best such structure that was found misses being stable by 0.06 eV where it comes nearest: it has 4 O at 2.48 to 2.96 Å and 4 Y at 2.50 to 3.00 Å, and one O atom has moved 2.4 Å away from it.", "The defect's own relaxation in DD-RSH-CAM gained 0.19 eV at +4, 0.12 eV at +3, 0.04 eV at +2, 0.01 eV at +1, 0.02 eV at 0, 0.04 eV at −1, 0.05 eV at −2, 0.07 eV at −3 and 0.06 eV at −4.", "At a charge of +2 the defect can capture an electron from the conduction-band bottom, which frees 4.02 eV. The atoms then move, by 2.5 amu^½ Å in mass-weighted distance, and give 1.44 eV to phonons, so the emission peaks at 2.58 eV. Of that relaxation, 0.35 eV is the correction for the cell's size, mostly for the ions' polarisation beyond it. The motion and its forces are only those within the cell. By the forces that set off that motion, the phonons' mean energy is 62 meV, and so the Huang–Rhys factor is 23. That makes the band 0.70 eV wide at half its height in the cold, and 0.77 eV at 300 K. The two states' parabolas cross 1.2 eV up, which is the classical barrier to capture without light. Any error in DD-RSH-CAM's gap passes into these energies. Stiff modes rule the phonons' mean energy, so the Huang–Rhys factor is a lower bound. This isn't the light of a transition within Pd's own d or f shells, which wasn't calculated. This hybrid's light, as it's calculated here, wasn't checked against measurement.", "Where Pd has a partly filled d or f shell, its levels are less sure, since its starting structures and spins come from semilocal functionals, and a hybrid too can misplace such a shell.", "The charge +3 is stable by only 0.03 eV, which is within this method's error, so it may not be stable at all. In our tests on oxides of Zn, Cd or main-group metals, DD-RSH-CAM's gap was usually wider than the measured one, in nine of them by 0.7 eV on average. So this gap may be too wide, and levels may lie nearer one edge or both than is given."]}, "run_times": ["HSE06 single point, with a search for lower states, in our DFT code, 2 runs (80 to 81 atoms): 388 to 969 s each on 8 vCPUs (AMD EPYC, Intel Xeon).", "HSE06 relaxation, with a search for lower states, in our DFT code, 12 runs (80 to 81 atoms): 232 to 5,304 s each on 8 vCPUs (AMD EPYC, Intel Xeon).", "HSE06 band edges of the host in our DFT code (40 atoms): 54 s on 16 vCPUs (AMD EPYC).", "HSE06 relaxation of the host's own cell in our DFT code (40 atoms): 318 s on 8 vCPUs (Intel Xeon).", "HSE06 band edges of the host in our DFT code (40 atoms): 151 s on 8 vCPUs (Intel Xeon).", "DD-RSH-CAM single point, with a search for lower states, in our DFT code, 2 runs (80 to 81 atoms): 528 to 3,138 s each on 8 vCPUs (AMD EPYC).", "DD-RSH-CAM relaxation, with a search for lower states, in our DFT code, 11 runs (80 to 81 atoms): 414 to 6,301 s each on 8 vCPUs (AMD EPYC, Intel Xeon).", "DD-RSH-CAM band edges of the host in our DFT code (40 atoms): 93 s on 16 vCPUs (AMD EPYC).", "DD-RSH-CAM relaxation of the host's own cell in our DFT code (40 atoms): 278 s on 8 vCPUs (AMD EPYC).", "DD-RSH-CAM band edges of the host in our DFT code (40 atoms): 675 s on 8 vCPUs (Intel Xeon).", "HSE06 single point of a reference in our DFT code (1 atoms): 21 s on 8 vCPUs (AMD EPYC).", "r²SCAN single point, with a search for lower states, in our DFT code, 8 runs (80 to 81 atoms): 51 to 343 s each on 8 vCPUs (AMD EPYC, Intel Xeon).", "r²SCAN single point of a reference in our DFT code (1 atoms): 3 s on 8 vCPUs (AMD EPYC).", "G₀W₀ of the host in our DFT code (40 atoms): 73 s on 16 vCPUs (Intel Xeon).", "G₀W₀ of a doped supercell in our DFT code, 3 runs (81 atoms): 171 to 2,137 s each on 16 vCPUs (Intel Xeon)."]}